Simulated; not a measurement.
{"formula": "TiVO4", "space_group": "Cm", "property": "lattice thermal conductivity", "of": {"temperature_K": 600}, "method": {"name": "the phonons' Boltzmann equation with three-phonon, four-phonon and isotope scattering but none by spins, and wave-like tunnelling between branches, on forces from r²SCAN+U", "program": "The DFT code, phono3py 4.13 and FourPhonon 1.3, with our own scripts for the force constants", "known_error": "In our test of r²SCAN near 300 K on 7 crystals with such strongly damped phonons, it was typically a factor of 1.4 from the measured value, and mostly too low. None of those was a metal or a magnet, or held hydrogen."}, "notes": ["The crystal is taken as perfectly ordered, and any mixing of its elements on one kind of site, as in a solid solution, would usually lower the conductivity, and greatly if their masses differ widely.", "The conductivity is a mean over directions, for the perfect lattice as it is at 0 K, whether or not that survives to this temperature.", "The force constants were fitted to the forces in 244 randomly displaced supercells, with Born charges found by perturbation theory with PBEsol+U, on the crystal as relaxed in that, with a U of 2.4 eV on V.", "The forces are those of the ferromagnetic state that was calculated, at 0 K. Heat that the spins carry is left out, and so is their scattering of phonons. That scattering would lower the lattice's part, above all where the spins are disordered. In our test at 300 K, MnF₂, MnO and MnTe, and NiO and Fe₂O₃ with a U, came out at 0.7 to 1.4 times their measured conductivities, but Cr₂O₃ at 3.4 times.", "The strongest bonds set the cubic forces' share, which says little of a loosely held atom.", "The carriers' medians are weighted by the heat that each mode carries, and that of the free path needn't be the product of the other two. These medians follow whichever modes still carry the heat, so more scattering can raise them.", "Branches are counted from the lowest at each wavevector.", "The phonons' mesh has 1,950 wavevectors, and a listed mode's share of the heat is that of all its equivalent wavevectors together. The modes nearest Γ also stand for the longer waves that the mesh misses, so their shares, and those of the lowest frequencies, depend on the mesh.", "Tunnelling between branches is in the conductivity, and is left out of the shares of the heat and of the medians.", "The grains' walls are taken to scatter every phonon. The values by axis within one grain have the bulk crystal's tunnelling.", "An element's sites are numbered in the order in which the structure lists them.", "The heat capacity and the diffusivity too are the vibrations' alone.", "Wavevectors q are in the reciprocal axes of the conventional cell.", "The remaining notes are on the crystal's structure and ground state.", "r²SCAN+U can choose the wrong magnetic order, or give one to a crystal that really has none.", "A U can give moments to a compound with one d electron that really has none, as it does the metal SrVO₃, and VO₂, whose ions really pair."], "caution": "Some of these results are doubtful; see the notes after them.", "values": {"conductivity_W_per_m_K": 6.1, "conductivity_by_axis_W_per_m_K": {"a": 4.4, "b": 6.7, "c": 7.4}, "principal_conductivities_W_per_m_K": [4.2, 6.7, 7.5], "isotopically_pure_conductivity_W_per_m_K": 6.1, "conductivity_in_100_nm_grains_W_per_m_K": 5.0, "conductivity_by_axis_within_one_100_nm_grain_W_per_m_K": {"a": 3.3, "b": 5.6, "c": 6.2}, "frequency_below_which_heat_is_carried_in_100_nm_grains_cm-1": {"50%": 124, "90%": 333}, "percent_of_heat_by_the_lowest_three_branches_in_100_nm_grains": 71, "lattice_thermal_diffusivity_mm2_per_s": 1.8, "isochoric_heat_capacity_MJ_per_m3_K": 3.35, "heat_carriers": {"median_free_path_nm": 12, "median_speed_km_per_s": 3.8, "median_lifetime_ps": 2.5, "percent_of_heat_capacity_that_carries_half_the_heat": 1.5}, "frequency_below_which_heat_is_carried_cm-1": {"50%": 104, "90%": 310}, "percent_of_heat_by_frequency_cm-1": {"0 to 50": 21, "50 to 100": 28, "100 to 150": 21, "150 to 200": 8, "200 to 250": 6, "250 to 300": 5, "300 to 350": 4, "350 to 400": 2, "400 to 450": 1, "over 450": 4}, "percent_of_heat_by_branch": {"1": 30, "2": 28, "3": 19, "4": 3, "5": 4, "6": 3, "7 to 18": 13}, "modes_that_carry_the_most_heat": [{"branch": 2, "at": "q = (1/5, 0, 0)", "equivalent_wavevectors": 2, "frequency_cm-1": 32, "speed_km_per_s": 4.7, "lifetime_ps": 61, "percent_of_heat": 2.9}, {"branch": 2, "at": "q = (0, 1/13, 0)", "equivalent_wavevectors": 2, "frequency_cm-1": 26, "speed_km_per_s": 3.9, "lifetime_ps": 68, "percent_of_heat": 2.3}, {"branch": 1, "at": "q = (0, 0, 1/15)", "equivalent_wavevectors": 2, "frequency_cm-1": 25, "speed_km_per_s": 3.9, "lifetime_ps": 71, "percent_of_heat": 2.1}, {"branch": 3, "at": "q = (1/5, 0, 0)", "equivalent_wavevectors": 2, "frequency_cm-1": 50, "speed_km_per_s": 7.4, "lifetime_ps": 15, "percent_of_heat": 1.7}, {"branch": 1, "at": "q = (0, 1/13, 0)", "equivalent_wavevectors": 2, "frequency_cm-1": 20, "speed_km_per_s": 3.4, "lifetime_ps": 59, "percent_of_heat": 1.5}, {"branch": 2, "at": "q = (1/5, 1/13, 0)", "equivalent_wavevectors": 4, "frequency_cm-1": 42, "speed_km_per_s": 4.3, "lifetime_ps": 19, "percent_of_heat": 1.3}, {"branch": 1, "at": "q = (1/5, 0, −1/15)", "equivalent_wavevectors": 2, "frequency_cm-1": 27, "speed_km_per_s": 3.6, "lifetime_ps": 46, "percent_of_heat": 1.3}, {"branch": 3, "at": "q = (0, 1/13, 1/15)", "equivalent_wavevectors": 4, "frequency_cm-1": 80, "speed_km_per_s": 8.3, "lifetime_ps": 4.9, "percent_of_heat": 1.3}], "heat_capacity_weighted_anharmonic_linewidth_percent_of_frequency": 5.2, "cubic_forces_at_classical_thermal_displacements_percent_of_harmonic": 20, "four_phonon_percent_of_heat_carrying_phonons_scattering": 12, "tunnelling_percent_of_conductivity": 13}, "structure": {"cell": {"a": 10.226, "b": 3.829, "c": 3.694, "beta": 110.49}, "sites": [["Ti", "2a", 0, 0, 0], ["V", "2a", 0.263, 0, 0.7097], ["O", "2a", 0.0526, 0, 0.5463], ["O", "2a", 0.223, 0, 0.214], ["O", "2a", 0.4612, 0, 0.9515], ["O", "2a", 0.8012, 0, 0.7953]], "relaxed_in": "r²SCAN+U (U = 1.4 eV on Ti and 1 eV on V)", "starting_structure": "a calculated one from the Materials Project"}, "ground_state": {"method": "r²SCAN+U", "program": "dft", "energy_above_hull_meV_per_atom": 28, "magnetic_order": "ferromagnetic"}, "notes_on_the_results": {"notes": ["The direction of the lowest principal value lies 6° from the normal to b and c.", "The conductivity would be 12% higher without four-phonon scattering, and 1% lower in the relaxation-time approximation.", "Our own correction for the longest sound waves, which phono3py's mesh samples poorly, gives 9% of the conductivity.", "Tunnelling isn't calculated again for the mean values without four-phonon scattering, with one isotope of each element and in grains, but is held at 0.78 W/(m K).", "By the fitted force constants, the lowest optical mode at Γ is 177 cm⁻¹, moving the atoms mostly along b, with 52% of its kinetic energy on Ti, 29% on V and 19% on O (13% on O2); and the lowest mode of the waves that double the cell, at the zone-boundary point q = (1, 0, 0), is 66 cm⁻¹, moving the atoms mostly along b, with 38% of its kinetic energy on Ti, 38% on O (10% on O2) and 24% on V.", "At 600 K its phonons are strongly damped. Heat then also shifts their frequencies, which is left out, and can change the value by a third or more.", "A separate calculation of its harmonic spectrum, by frozen waves, found no imaginary mode at its own wavevectors.", "The remaining notes are on the crystal's structure and ground state.", "Another structure of this formula, one from Alexandria in space group C2/m, lies 23 meV per atom below the crystal."]}, "run_times": {"this_property": ["Drawing of randomly displaced supercells: 1 s on 4 vCPUs (Intel Xeon).", "r²SCAN+U single point, 162 runs (spin-polarised): from 13 s (18 atoms, 45 k-points) to 49 s (30 atoms, 60 k-points) on 16 vCPUs (AMD EPYC), summing to 53 min.", "r²SCAN+U single point, 86 runs (spin-polarised): from 18 s (18 atoms, 18 k-points) to 44 s (24 atoms, 18 k-points) on 4 vCPUs (AMD EPYC), summing to 46 min.", "PBEsol+U single point, 6 runs (6 atoms, spin-polarised): from 5 s (75 k-points, light settings) to 22 s (576 k-points) on 4 vCPUs (AMD EPYC), summing to 71 s.", "PBEsol+U search for the lowest filling of the orbitals, 2 runs (6 atoms, 32 k-points, spin-polarised, light settings): 3 to 11 s each on 4 vCPUs (AMD EPYC).", "PBEsol+U relaxation (6 atoms, 256 k-points, spin-polarised, 7 steps): 26 s on 4 vCPUs (AMD EPYC).", "PBEsol+U single point with band energies (6 atoms, 540 k-points, bands at 433 k-points, spin-polarised): 41 s on 16 vCPUs (AMD EPYC).", "PBEsol+U single point with band energies, 2 runs (6 atoms, 540 k-points, spin-polarised): 17 s (bands at 15 k-points) and 18 s (bands at 32 k-points) on 4 vCPUs (AMD EPYC).", "PBEsol+U DFPT permittivity and Born charges with their ground state (6 atoms, 336 k-points, 384-point k-mesh for the field's response in a reduced basis, 1,120-point k-mesh for the sum of the electric susceptibility, spin-polarised): 2.5 min on 16 vCPUs (AMD EPYC).", "phono3py and FourPhonon, phonon Boltzmann transport with three-phonon scattering and randomly sampled four-phonon processes, after a fit of force constants to given forces (6 atoms, 1,950 three-phonon q-points): 5.3 min on 16 vCPUs (Intel Xeon).", "Together these used 20 vCPU-hours."]}}